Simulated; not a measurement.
{"step": "SiHN(CH3)2* → SiN(CH3)2* + H*", "face": "CsCl-type RuSi(110)", "about": "Part of a network of reactions for the thermal atomic layer deposition of RuSi on itself. The slab was cut from the crystal at rev-vdW-DF2's lattice (a = 2.931 Å), and is 6.3 Å thick, with its lowest 50% of atoms held and Ru and Si outermost. In rev-vdW-DF2 it had the lowest surface energy of 8 endings of 5 low-index faces that aren't polar, each in its smallest cell, at chemical potentials midway between those of the film's equilibria with its two neighbouring solids. In rev-vdW-DF2's tests of this slab with Cl, CO and an adatom, a finer k-mesh than the energies' moved an energy of adsorption by up to 0.03 eV (1.5%), a wider cell (where the site was the same) by 0.02 eV (1.1%), and more held layers by 0.04 eV (2.2%), where the percentages are of those energies' mean size. The film is taken to be this form of the crystal, though it may grow in another, or be amorphous.", "method": "Plane-wave PAW DFT in our DFT code. rev-vdW-DF2 made the structures and vibrations, from starts that learned potentials proposed, and r²SCAN+rVV10, optB88-vdW and RPBE are single points on those structures. optB88-vdW is close kin to rev-vdW-DF2, so their agreement shows little, and RPBE has no dispersion, so it binds large fragments too weakly. A star marks what is adsorbed. Each fragment is alone in its cell on a clean face, where a film that grows is crowded and rough. Energies are electronic, with no zero-point energy unless they say so. The slab is Ru32Si32, with its lowest 32 atoms held, in a cell of 0.97 nm² by 25 Å, with a dipole correction. Its k-mesh is 2×2 shifted for structures and 3×3 for energies, which are extrapolated from a Gaussian smearing of 0.2 eV. Each energy had a search for lower electronic states. rev-vdW-DF2's also tested for a magnet, and the other methods have spin only where it found one. Wavenumbers are with the slab held still, so by the reduced mass the stretch of a bond to one of its atoms is too low, by up to about half where that atom is much the lighter. Reactants and products are each at their lowest found, and apart, from runs that aren't among those timed here. Atoms count as bonded within 1.22 times the sum of their covalent radii plus 0.1 Å, and hollows of different stacking aren't told apart.", "search": "The learned potential PET-MAD began 18 scans and 40 guesses with the bonds half made, and refined the lowest, which it also tried at 24 other places. Another learned potential climbed from 32 copies of the lowest tops. DFT tried 2 of the lowest paths, and a lower one may exist. Moves between sites and conformers are taken to be faster than the step. One calculator jumped between all these structures, which is the likely cause of any warning on its trajectory's energy.", "known_errors": ["Against 15 barriers of small molecules on Ru, Rh, Ir and NiAl, derived from measurements (three are those of functionals that match molecular beams, one of them RPBE), the mean absolute error was 0.41 eV (46% of the mean size) in rev-vdW-DF2, 0.50 (55%) in r²SCAN+rVV10, 0.35 (39%) in optB88-vdW and 0.16 (18%) in RPBE. On average rev-vdW-DF2 put the 7 from the gas 0.56 eV (77%) too low, the 5 splittings on the surface 0.29 eV (31%) too low and the 3 recombinations 0.28 eV (22%) too high. In rev-vdW-DF2, 29 differences between them of over 0.2 eV (0.87 on average) were 58% off, and 86% had the right sign. So rev-vdW-DF2 missed our pass mark (0.2 eV and 25%, with differences under 50% off and 85% right in sign). RPBE met it. Trends between faces are barely tested. No measured case had a halogen, a precursor or a large ligand, or was on Mo or a silicide.", "A random 162 steps were searched again on PET-MAD alone, about three times as hard and from another seed. In rev-vdW-DF2 its top was over 0.1 eV lower (about 14% of a typical barrier) in 24, and that much higher in 11. Only 10 of the lower ones were converged saddles that lead to the products, and those were at most 0.5 eV lower.", "As a test of the program alone, VASP made r²SCAN+rVV10 single points on the same structures for 1099 steps of smaller fragments without spin. Its barriers differed from our DFT code's by a mean 0.004 eV (0.6% of their mean size), and by at most 0.03."], "outcome": "The top is a saddle that was converged on DFT's forces, with a negative curvature along its mode. DFT relaxations from its two sides gave the structures before and after it. Those could stop at 0.05 eV/Å, so either may be a shelf and no true minimum.", "top_above_the_reactants_eV": {"rev-vdW-DF2": 0.4, "r²SCAN+rVV10": 0.36, "optB88-vdW": 0.53, "RPBE": 0.12, "range": "0.41 eV, 116% of their mean size (0.17 eV without RPBE)"}, "reaction_energy_eV": {"rev-vdW-DF2": 0.06, "r²SCAN+rVV10": -0.03, "optB88-vdW": 0.17, "RPBE": -0.24, "range": "0.41 eV, 328% of their mean size (0.20 eV without RPBE)", "signs": "differ, but only by RPBE's"}, "rates": {"about": "By transition-state theory, at kT/h over the highest in free energy of the top and the two sides, with no tunnelling, diffusion or count of equivalent paths. Where two fragments meet, a constant is per site, and is to be multiplied by both coverages. The adsorbate's atoms vibrate harmonically on a rigid slab, with imaginary modes and those under 50 cm⁻¹ raised to that, which understates the entropy of what is loosely bound.", "°C": [200, 300, 400], "forward": {"rev-vdW-DF2_zero_point_change_to_the_top_eV": -0.1, "rev-vdW-DF2_prefactor_over_the_top_at_300_°C_per_s": "3.4e+14", "log10_rate_constant_per_s": {"rev-vdW-DF2": [11.3, 12.0, 12.4], "r²SCAN+rVV10": [11.7, 12.3, 12.7], "optB88-vdW": [9.9, 10.8, 11.4], "RPBE": [13.0, 13.1, 13.1], "range": [3.1, 2.3, 1.7], "range_without_RPBE": [1.8, 1.5, 1.3]}}, "backward": {"rev-vdW-DF2_zero_point_change_to_the_top_eV": -0.05, "rev-vdW-DF2_prefactor_over_the_top_at_300_°C_per_s": "8.6e+12", "log10_rate_constant_per_s": {"rev-vdW-DF2": [9.8, 10.4, 10.8], "r²SCAN+rVV10": [9.3, 9.9, 10.4], "optB88-vdW": [9.5, 10.2, 10.6], "RPBE": [8.3, 8.9, 9.3], "range": [1.5, 1.5, 1.5], "range_without_RPBE": [0.5, 0.5, 0.4]}}}, "in_rev-vdW-DF2": {"apart": {"SiHN(CH3)2*": "N to 1 Si; Si to 2 Ru and 2 Si", "SiN(CH3)2*": "Si to 2 Ru and 2 Si", "H*": "H to 1 Ru"}, "along_the_path": {"before": {"eV_against_the_top_on_the_structures_mesh": -0.28, "parting_Si10–H11_Å": 1.79, "bonded": "Si to 2 Ru and 2 Si; H to 1 Ru"}, "top": {"eV_against_the_top_on_the_structures_mesh": 0.0, "parting_Si10–H11_Å": 3.39, "bonded": "Si to 2 Ru and 2 Si; H to 1 Ru"}, "after": {"eV_against_the_top_on_the_structures_mesh": -0.28, "parting_Si10–H11_Å": 4.48, "bonded": "Si to 2 Ru and 2 Si; H to 1 Ru"}}, "at_the_top": {"bonds_to_the_slab_Å": {"Si10–Ru(s)": [2.29, 2.32], "Si10–Si(s)": [2.79, 2.81], "H11–Ru(s)": [1.7]}, "own_bonds_Å": {"C1–N5": 1.46, "N5–C6": 1.46, "N5–Si10": 1.7}, "bader_charge_e": 0.45, "bader_charges_e": {"C1": 0.34, "N5": -1.47, "C6": 0.34, "Si10": 1.31}, "work_function_eV": {"clean": 5.14, "with_it": 4.07}, "d_band_centre_of_the_bonded_atoms_when_clean_eV": -1.33, "largest_move_of_a_slab_atom_Å": 0.14, "wavenumbers_cm-1": "486i 21 53 59 124 193 196 199 214 272 280 337 392 709 981 1048 1075 1126 1152 1279 1396 1419 1425 1436 1444 1468 1546 2907 2909 2953 2960 3014 3017", "structure_Å": "C1 0.00 0.00 4.20; H2 0.76 -0.46 4.86; H3 -0.71 0.56 4.83; H4 0.50 0.71 3.52; N5 -0.70 -1.03 3.43; C6 -1.41 -2.02 4.23; H7 -2.18 -1.53 4.86; H8 -1.90 -2.75 3.58; H9 -0.71 -2.55 4.90; Si10 -0.69 -1.07 1.74; H11 1.30 1.62 1.23; Si(s) -2.37 0.26 -0.05; Si(s) 1.15 -2.23 -0.05; Ru(s) -1.48 -2.23 -0.08; Ru(s) 0.20 0.16 -0.02; Ru(s) 1.87 2.51 -0.10"}}, "run_times": ["a search for a fragment's poses with the learned potential PET-MAD (75 atoms): 423 s on 16 vCPUs (AMD EPYC).", "a search for a step's saddles with the learned potential PET-MAD (75 atoms): 657 s on 16 vCPUs (Intel Xeon).", "rev-vdW-DF2 search for a saddle and its ends in our DFT code, with the learned potential PET-MAD choosing the steps (75 atoms): 627 s on 16 vCPUs (Intel Xeon).", "rev-vdW-DF2 relaxation of a slab in our DFT code (64 atoms): 22 s on 16 vCPUs (AMD EPYC).", "rev-vdW-DF2 single point on a slab in our DFT code, with a search for lower electronic states, 3 runs (64 to 75 atoms): 13 to 394 s each on 16 vCPUs (AMD EPYC, Intel Xeon).", "r²SCAN+rVV10 single point on a slab in our DFT code, with a search for lower electronic states, 2 runs (64 to 75 atoms): 79 to 88 s each on 16 vCPUs (AMD EPYC).", "optB88-vdW single point on a slab in our DFT code, with a search for lower electronic states, 2 runs (64 to 75 atoms): 22 to 95 s each on 16 vCPUs (AMD EPYC, Intel Xeon).", "RPBE single point on a slab in our DFT code, with a search for lower electronic states, 2 runs (64 to 75 atoms): 19 to 75 s each on 16 vCPUs (AMD EPYC, Intel Xeon).", "searches for saddles and their ends with a learned potential, and not DFT (75 atoms): 20 s on one shared H100.", "rev-vdW-DF2 force constants of an adsorbate by finite differences in our DFT code, 2 runs (75 atoms): 806 to 862 s each on 16 vCPUs (Intel Xeon)."]}